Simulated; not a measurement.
{"material": "Ag(111) on V-ended SrVO₃(001) (cubic perovskite structure)", "family": "metal films on metallic oxides", "design": {"metal": "Ag(111)", "substrate": "SrVO3(001):V"}, "interface": "Ag(111) on V-ended SrVO₃(001) (cubic perovskite structure)", "metal_structure": "fcc", "model": "A clean film on a clean face, at 0 K. It is strained to a common cell with at least six of its atoms to a layer, and never to a smaller one or a multiple of that, even where the two lattices match, so it usually meets the face at many different sites. The work of adhesion is the work to part them, or twice the metal's surface energy if that is less. The contact angle follows from it by the Young–Dupré equation.", "method": "r²SCAN+rVV10 with PAW at 450 eV, in the DFT code. The learned potential PET-MAD searched for the face's reconstruction and the film's placing, and DFT relaxed the lowest that it found, with the ceramic's lower half held and the film's outer layers rigid. There is no dipole correction. Each material's crystal and surface energy, and an insulator's band edges, were calculated once beforehand, and aren't among this design's timed runs.", "check_against_measurements": {"summary": "No measurement of wetting was found for these crystals, so the values are unchecked. On insulating oxides and halides, the same method's changes were 0.73 J/m² off, against 0.84 for predicting none.", "properties": {}}, "warnings": ["This face's ending names its highest atoms, or an ionic crystal's highest cation, which needn't make up its whole outer plane."], "caution": "Some of these results are doubtful; see the notes after them.", "work_of_adhesion_J_per_m2": 0.93, "work_to_part_J_per_m2": 0.93, "work_to_part_before_sides_relax_J_per_m2": 0.99, "work_to_part_by_PET_MAD_J_per_m2": 0.47, "given_back_as_sides_relax_J_per_m2": {"film": 0.02, "ceramic": 0.04}, "contact_angle_degrees": 104, "metal_surface_energy_J_per_m2": 1.24, "ceramic_surface_energy_mean_of_both_faces_J_per_m2": 1.51, "first_layer_above_highest_ceramic_atom_angstrom": 2.5, "first_layer_to_nearest_ceramic_atom": {"Ag–Sr": {"least_angstrom": 4.39, "mean_angstrom": 4.67, "film_atoms": 12, "film_atoms_near_the_least": 9, "near_means_within_angstrom": 0.35}, "Ag–O": {"least_angstrom": 2.44, "mean_angstrom": 2.75, "film_atoms": 12, "film_atoms_near_the_least": 7, "near_means_within_angstrom": 0.35}, "Ag–V": {"least_angstrom": 2.81, "mean_angstrom": 3.05, "film_atoms": 12, "film_atoms_near_the_least": 9, "near_means_within_angstrom": 0.35}}, "in_the_top_angstrom_of_a_cell_of_the_bare_face": "2 O and 1 V", "area_angstrom2": 87.5, "film_principal_strains": [0.0417, -0.0272], "angle_as_laid_between_film_shortest_in_plane_bond_and_face_shortest_repeat_degrees": 0.0, "k_mesh": [3, 3, 1], "crystals": ["SrVO₃ is indexed in Pm-3m, with a = 3.818 Å, as DFT relaxed it. It started from the Crystallography Open Database's entry 1512117, which PET-MAD relaxed first."], "structure_relaxed_by_PET_MAD": {"cell_angstrom": [[3.818, 7.636, 0.0], [-7.636, 7.636, 0.0], [0.0, 0.0, 30.293]], "elements": ["Sr", "Sr", "Sr", "Sr", "Sr", "Sr", "O", "O", "O", "O", "O", "O", "V", "V", "V", "V", "V", "V", "O", "O", "O", "O", "O", "O", "O", "O", "O", "O", "O", "O", "Sr", "Sr", "Sr", "Sr", "Sr", "Sr", "O", "O", "O", "O", "O", "O", "V", "V", "V", "V", "V", "V", "O", "O", "O", "O", "O", "O", "O", "O", "O", "O", "O", "O", "Sr", "Sr", "Sr", "Sr", "Sr", "Sr", "O", "O", "O", "O", "O", "O", "V", "V", "V", "V", "V", "V", "O", "O", "O", "O", "O", "O", "O", "O", "O", "O", "O", "O", "Ag", "Ag", "Ag", "Ag", "Ag", "Ag", "Ag", "Ag", "Ag", "Ag", "Ag", "Ag", "Ag", "Ag", "Ag", "Ag", "Ag", "Ag", "Ag", "Ag", "Ag", "Ag", "Ag", "Ag", "Ag", "Ag", "Ag", "Ag", "Ag", "Ag", "Ag", "Ag", "Ag", "Ag", "Ag", "Ag", "Ag", "Ag", "Ag", "Ag", "Ag", "Ag", "Ag", "Ag", "Ag", "Ag", "Ag", "Ag"], "positions_angstrom": [[-3.818, 3.818, 5.658], [-3.818, 7.636, 5.658], [-3.818, 11.454, 5.658], [0.0, 0.0, 5.658], [0.0, 3.818, 5.658], [0.0, 7.636, 5.658], [-1.909, 5.727, 5.5], [-1.909, 9.545, 5.5], [-5.726, 5.727, 5.5], [-5.726, 9.545, 5.5], [1.909, 5.727, 5.5], [-1.909, 1.909, 5.5], [-1.908, 5.727, 7.398], [-1.908, 9.545, 7.398], [-5.726, 5.727, 7.398], [-5.726, 9.545, 7.398], [1.909, 5.727, 7.398], [-1.908, 1.909, 7.398], [-3.818, 5.727, 7.411], [-3.818, 9.545, 7.411], [-3.818, 13.363, 7.411], [0.0, 1.909, 7.411], [0.0, 5.727, 7.411], [0.0, 9.545, 7.411], [-1.908, 3.818, 7.411], [-1.908, 7.636, 7.411], [-1.908, 11.454, 7.411], [-5.726, 7.636, 7.411], [-5.726, 11.454, 7.411], [1.909, 7.636, 7.411], [-3.818, 3.818, 9.326], [-3.818, 7.636, 9.326], [-3.818, 11.454, 9.326], [0.0, 0.0, 9.326], [-0.0, 3.818, 9.326], [-0.0, 7.636, 9.326], [-1.909, 5.727, 9.326], [-1.909, 9.545, 9.326], [-5.727, 5.727, 9.326], [-5.727, 9.545, 9.326], [1.909, 5.727, 9.326], [-1.909, 1.909, 9.326], [-1.909, 5.729, 11.241], [-1.91, 9.543, 11.243], [-5.727, 5.728, 11.242], [-5.725, 9.543, 11.244], [1.906, 5.728, 11.242], [-1.912, 1.907, 11.246], [-3.816, 5.728, 11.248], [-3.816, 9.545, 11.244], [-3.82, 13.363, 11.246], [-0.0, 1.908, 11.25], [-0.0, 5.727, 11.241], [-0.002, 9.544, 11.247], [-1.909, 3.818, 11.25], [-1.908, 7.636, 11.244], [-1.908, 11.454, 11.248], [-5.726, 7.636, 11.243], [1.909, 3.818, 11.249], [1.908, 7.636, 11.242], [-3.824, 3.82, 13.205], [-3.814, 7.639, 13.215], [-3.819, 11.456, 13.207], [-7.643, 7.639, 13.206], [-0.004, 3.812, 13.202], [-0.008, 7.635, 13.219], [-1.898, 5.738, 13.164], [-1.911, 9.538, 13.174], [-5.728, 5.729, 13.159], [-5.716, 9.536, 13.163], [1.901, 5.736, 13.165], [-1.916, 1.899, 13.166], [-1.923, 5.708, 15.001], [-1.916, 9.561, 15.016], [-1.921, 13.376, 14.996], [-5.741, 9.557, 15.004], [1.9, 5.717, 15.003], [1.896, 9.546, 15.01], [-3.806, 5.724, 15.059], [-3.808, 9.551, 15.103], [-3.827, 13.379, 15.063], [0.007, 1.903, 15.063], [0.006, 5.697, 15.094], [-0.008, 9.571, 15.098], [-1.909, 3.817, 15.057], [-1.893, 7.631, 15.111], [-1.919, 11.468, 15.069], [-5.715, 7.626, 15.087], [-5.719, 11.447, 15.056], [1.88, 7.64, 15.104], [-2.338, 17.606, 17.836], [-0.778, 15.009, 17.682], [0.862, 12.502, 17.752], [-5.152, 17.632, 17.82], [-3.576, 15.031, 17.702], [-1.999, 12.426, 17.783], [-0.383, 9.936, 17.69], [-6.411, 15.088, 17.662], [-1.044, 20.126, 17.763], [0.504, 17.552, 17.704], [2.103, 15.066, 17.644], [-3.905, 20.194, 17.657], [-2.531, 19.274, 20.096], [-0.903, 16.668, 20.09], [0.671, 14.172, 20.053], [-5.358, 19.283, 20.094], [-3.772, 16.679, 20.121], [-2.197, 14.133, 20.072], [-0.58, 11.593, 20.097], [-6.642, 16.706, 20.079], [-5.065, 14.165, 20.064], [-3.473, 11.579, 20.099], [1.954, 16.701, 20.033], [-4.104, 21.826, 20.018], [-2.696, 20.894, 22.44], [-1.105, 18.349, 22.44], [0.486, 15.804, 22.44], [2.076, 13.259, 22.44], [-3.969, 18.349, 22.44], [-2.378, 15.804, 22.44], [-0.787, 13.259, 22.44], [0.804, 10.714, 22.44], [-5.241, 15.804, 22.44], [-3.65, 13.259, 22.44], [-2.06, 10.714, 22.44], [-0.469, 8.168, 22.44], [-2.484, 17.501, 24.793], [-0.893, 14.956, 24.793], [0.698, 12.41, 24.793], [-5.347, 17.501, 24.793], [-3.756, 14.956, 24.793], [-2.166, 12.41, 24.793], [-0.575, 9.865, 24.793], [-6.62, 14.956, 24.793], [-1.211, 20.046, 24.793], [0.38, 17.501, 24.793], [1.97, 14.956, 24.793], [-4.075, 20.046, 24.793]]}, "structure_relaxed_by_DFT": {"cell_angstrom": [[3.818, 7.636, 0.0], [-7.636, 7.636, 0.0], [0.0, 0.0, 30.293]], "elements": ["Sr", "Sr", "Sr", "Sr", "Sr", "Sr", "O", "O", "O", "O", "O", "O", "V", "V", "V", "V", "V", "V", "O", "O", "O", "O", "O", "O", "O", "O", "O", "O", "O", "O", "Sr", "Sr", "Sr", "Sr", "Sr", "Sr", "O", "O", "O", "O", "O", "O", "V", "V", "V", "V", "V", "V", "O", "O", "O", "O", "O", "O", "O", "O", "O", "O", "O", "O", "Sr", "Sr", "Sr", "Sr", "Sr", "Sr", "O", "O", "O", "O", "O", "O", "V", "V", "V", "V", "V", "V", "O", "O", "O", "O", "O", "O", "O", "O", "O", "O", "O", "O", "Ag", "Ag", "Ag", "Ag", "Ag", "Ag", "Ag", "Ag", "Ag", "Ag", "Ag", "Ag", "Ag", "Ag", "Ag", "Ag", "Ag", "Ag", "Ag", "Ag", "Ag", "Ag", "Ag", "Ag", "Ag", "Ag", "Ag", "Ag", "Ag", "Ag", "Ag", "Ag", "Ag", "Ag", "Ag", "Ag", "Ag", "Ag", "Ag", "Ag", "Ag", "Ag", "Ag", "Ag", "Ag", "Ag", "Ag", "Ag"], "positions_angstrom": [[-3.818, 3.818, 5.658], [-3.818, 7.636, 5.658], [-3.818, 11.454, 5.658], [0.0, 0.0, 5.658], [0.0, 3.818, 5.658], [0.0, 7.636, 5.658], [-1.909, 5.727, 5.5], [-1.909, 9.545, 5.5], [-5.726, 5.727, 5.5], [-5.726, 9.545, 5.5], [1.909, 5.727, 5.5], [-1.909, 1.909, 5.5], [-1.908, 5.727, 7.398], [-1.908, 9.545, 7.398], [-5.726, 5.727, 7.398], [-5.726, 9.545, 7.398], [1.909, 5.727, 7.398], [-1.908, 1.909, 7.398], [-3.818, 5.727, 7.411], [-3.818, 9.545, 7.411], [-3.818, 13.363, 7.411], [0.0, 1.909, 7.411], [0.0, 5.727, 7.411], [0.0, 9.545, 7.411], [-1.908, 3.818, 7.411], [-1.908, 7.636, 7.411], [-1.908, 11.454, 7.411], [-5.726, 7.636, 7.411], [-5.726, 11.454, 7.411], [1.909, 7.636, 7.411], [-3.818, 3.818, 9.326], [-3.818, 7.636, 9.326], [-3.818, 11.454, 9.326], [0.0, 0.0, 9.326], [0.0, 3.818, 9.326], [0.0, 7.636, 9.326], [-1.909, 5.727, 9.326], [-1.909, 9.545, 9.326], [-5.727, 5.727, 9.326], [-5.727, 9.545, 9.326], [1.909, 5.727, 9.326], [-1.909, 1.909, 9.326], [-1.903, 5.728, 11.224], [-1.911, 9.544, 11.227], [-5.721, 5.728, 11.23], [-5.728, 9.544, 11.235], [1.91, 5.729, 11.229], [-1.918, 1.908, 11.228], [-3.814, 5.728, 11.242], [-3.818, 9.545, 11.243], [-3.816, 13.364, 11.244], [-0.004, 1.908, 11.249], [0.002, 5.727, 11.237], [-0.004, 9.545, 11.239], [-1.91, 3.818, 11.243], [-1.908, 7.636, 11.237], [-1.908, 11.454, 11.244], [-5.725, 7.636, 11.239], [1.909, 3.818, 11.246], [1.907, 7.636, 11.236], [-3.82, 3.823, 13.191], [-3.808, 7.64, 13.192], [-3.815, 11.462, 13.182], [-7.639, 7.642, 13.18], [0.002, 3.814, 13.185], [-0.006, 7.639, 13.204], [-1.886, 5.734, 13.148], [-1.918, 9.536, 13.159], [-5.712, 5.732, 13.148], [-5.73, 9.534, 13.151], [1.913, 5.738, 13.152], [-1.943, 1.897, 13.151], [-1.977, 5.716, 14.97], [-1.846, 9.585, 14.986], [-1.986, 13.394, 14.977], [-5.645, 9.56, 14.986], [1.845, 5.718, 14.98], [1.99, 9.549, 14.976], [-3.786, 5.723, 15.048], [-3.83, 9.552, 15.081], [-3.801, 13.391, 15.047], [-0.034, 1.902, 15.036], [0.02, 5.691, 15.081], [-0.034, 9.575, 15.102], [-1.909, 3.815, 15.035], [-1.893, 7.624, 15.086], [-1.925, 11.462, 15.051], [-5.708, 7.633, 15.084], [-5.71, 11.452, 15.039], [1.874, 7.636, 15.091], [-2.347, 17.598, 17.717], [-0.797, 14.975, 17.538], [0.861, 12.493, 17.62], [-5.155, 17.648, 17.73], [-3.585, 15.03, 17.562], [-2.004, 12.392, 17.649], [-0.375, 9.922, 17.581], [-6.398, 15.098, 17.532], [-1.048, 20.122, 17.622], [0.492, 17.521, 17.572], [2.096, 15.062, 17.512], [-3.911, 20.214, 17.533], [-2.54, 19.268, 19.931], [-0.907, 16.647, 19.923], [0.665, 14.167, 19.892], [-5.365, 19.29, 19.944], [-3.772, 16.664, 19.962], [-2.204, 14.117, 19.904], [-0.586, 11.586, 19.937], [-6.642, 16.696, 19.926], [-5.066, 14.155, 19.901], [-3.484, 11.561, 19.93], [1.952, 16.691, 19.876], [-4.107, 21.826, 19.866], [-2.691, 20.881, 22.244], [-1.1, 18.336, 22.244], [0.49, 15.79, 22.244], [2.081, 13.245, 22.244], [-3.964, 18.336, 22.244], [-2.373, 15.79, 22.244], [-0.782, 13.245, 22.244], [0.809, 10.7, 22.244], [-5.236, 15.79, 22.244], [-3.646, 13.245, 22.244], [-2.055, 10.7, 22.244], [-0.464, 8.155, 22.244], [-2.479, 17.487, 24.597], [-0.888, 14.942, 24.597], [0.703, 12.397, 24.597], [-5.342, 17.487, 24.597], [-3.752, 14.942, 24.597], [-2.161, 12.397, 24.597], [-0.57, 9.851, 24.597], [-6.615, 14.942, 24.597], [-1.206, 20.032, 24.597], [0.384, 17.487, 24.597], [1.975, 14.942, 24.597], [-4.07, 20.032, 24.597]]}, "notes_on_the_results": {"known_limit": "There is no Hubbard U, and no spin unless the metal is a magnet, so the oxide's metal ions at the cut face may be poorly described. "}, "run_times": ["search of a film's placings with PET-MAD (138 atoms): 121 s on 16 vCPUs (AMD EPYC).", "r²SCAN+rVV10 relaxation of a slab, 5 runs (48 to 138 atoms): 77 to 2,707 s each on 16 vCPUs (AMD EPYC)."]}